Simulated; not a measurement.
{"formula": "Ba2Au7Ga12", "space_group": "P-3", "property": "Mössbauer parameters", "of": {"nucleus": "197Au"}, "method": {"name": "r²SCAN", "program": "dft", "known_error": "Those of linear gold(I) were 11 to 38% too small, and those of square-planar gold(III) up to 1.9 mm/s off, most of all where the measured one is near zero."}, "notes": ["Spin–orbit coupling is left out, which can move the gradients at and beside Au. In our tests it moved some heavy elements' by next to nothing, and Bi's in Bi₂Se₃ by over half.", "The line was fitted to shifts from −1.47 to +2.45 mm/s, so one outside that range may be further off."], "caution": "Some of these results are doubtful; see the notes after them.", "structure": {"cell": {"a": 10.485, "c": 4.458}, "sites": [["Ba", "2d", "1/3", "2/3", 0.2453], ["Au", "1a", 0, 0, 0], ["Au", "6g", 0.0893, 0.398, 0.7265], ["Ga", "6g", 0.0689, 0.6378, 0.7651], ["Ga", "6g", 0.128, 0.2611, 0.2399]], "relaxed_in": "r²SCAN", "starting_structure": "a calculated one from the Alexandria database"}, "values": {"sites": {"Au1": {"isomer_shift_mm_per_s": null, "quadrupole_splitting_mm_per_s": 1.04, "Vzz_1e21_V_per_m2": 9.85, "asymmetry": 0, "Vzz_axis": "along c"}, "Au2": {"isomer_shift_mm_per_s": null, "quadrupole_splitting_mm_per_s": 0.71, "Vzz_1e21_V_per_m2": 6.4, "asymmetry": 0.57, "Vzz_axis": "at 47° to its shortest bond (to Ga)"}}}, "ground_state": {"method": "r²SCAN", "program": "dft", "energy_above_hull_meV_per_atom": 37, "magnetic_order": "none"}, "notes_on_the_results": {"notes": ["The parameters are for atoms at rest. Velocities are for the γ ray of 77.3 keV. The splitting has the sign of eQVzz, for the ground level's tabulated quadrupole moment Q of +547 mb (Stone, IAEA, INDC(NDS)-0833, 2021). A site's number counts its element's sites in the structure's order.", "At Au1 the isomer shift comes out as +4.73 mm/s.", "At Au1, a coarser mesh of k-points changes the quadrupole splitting by 0.07 mm/s.", "At Au2 the isomer shift comes out as +4.04 mm/s.", "By Löwdin's projections in the DFT code, Au1's d orbitals hold 9.52 electrons, and dxy + dx²−y² − (dxz + dyz)/2 − dz² is −0.08, with z along the axis of Vzz; Au2's d orbitals hold 9.54 electrons, and dxy + dx²−y² − (dxz + dyz)/2 − dz² is −0.01, with z along the axis of Vzz. These counts move charge from anions to cations, so they compare only between sites with like neighbours, and to about 0.03 electron. A positive imbalance makes Vzz more positive, but uneven p orbitals, which aren't counted, often outweigh it.", "The isomer shift is against a source in Pt, from the density at the nucleus by a straight line that is fitted to the measured shifts of 12 sites. It misses those by nearly a fifth of their range, so the shift isn't given as a value."]}, "run_times": {"this_property": ["r²SCAN single point with electric field gradients (21 atoms, 468 k-points): 65 s on 16 vCPUs (Intel Xeon).", "r²SCAN single point with electric field gradients on a coarser k-mesh as a check (21 atoms, 275 k-points): 51 s on 4 vCPUs (Intel Xeon).", "r²SCAN single point (21 atoms, 275 k-points): 48 s on 16 vCPUs (Intel Xeon).", "Together these used 34 vCPU-minutes."]}}